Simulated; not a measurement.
{"formula": "Sr2SnSeS3", "space_group": "Ama2", "property": "electronic permittivity and Born charges", "method": {"name": "HSE06 perturbation theory, with the ions held, on the structure from r²SCAN+rVV10", "program": "dft", "known_error": "In our tests of HSE06 on 19 crystals without moments, the electronic permittivity was typically 2% from the measured one, and at worst 35% too low."}, "notes": ["The indices and the reflectance, at normal incidence, hold well below the gap and above the vibrations, and the polarisability is by Clausius and Mossotti's relation. A single permittivity is a mean over directions, and the single index and the reflectance follow from the mean electronic permittivity. The principal indices are listed lowest first, and the birefringence is their spread.", "Tensors have x along a and y in the plane of a and b, and a Born tensor is that of the atom at its site's listed position, with a row for each direction of the field. An element's sites are numbered in the structure's order.", "The structure's stability wasn't tested in HSE06.", "The values leave out spin–orbit coupling.", "The remaining notes are on the crystal's structure and ground state.", "The gap in r²SCAN+rVV10 is typically 20 to 30% too narrow, by our tests."], "caution": "Some of these results are doubtful; see the notes after them.", "values": {"electronic_permittivity": 4.86, "refractive_index": 2.2, "principal_refractive_indices": [2.178, 2.206, 2.227], "birefringence": 0.049, "reflectance_below_the_gap": 0.141, "electronic_polarisability_Å3_per_formula_unit": 26.0, "electronic_permittivity_tensor": [[4.74, 0, 0], [0, 4.87, 0], [0, 0, 4.96]], "born_charges_e": [{"site": "Sr1", "mean": 2.45, "tensor": [[2.72, 0.42, 0], [0.12, 2.49, 0], [0, 0, 2.13]]}, {"site": "Sr2", "mean": 2.56, "tensor": [[2.28, 0, 0], [0, 2.34, 0.2], [0, -0.16, 3.06]]}, {"site": "Sn", "mean": 3.01, "tensor": [[2.87, 0, 0], [0, 3.02, 0.04], [0, -0.13, 3.15]]}, {"site": "Se", "mean": -1.92, "tensor": [[-1.62, 0, 0], [0, -2.03, 0.17], [0, 0.1, -2.12]]}, {"site": "S1", "mean": -2.04, "tensor": [[-1.7, 0, 0], [0, -2.44, 0.32], [0, 0.26, -1.99]]}, {"site": "S2", "mean": -2.03, "tensor": [[-2.27, -0.17, 0.11], [-0.04, -1.69, -0.28], [0.09, -0.12, -2.12]]}]}, "structure": {"cell": {"a": 9.982, "b": 10.459, "c": 7.426}, "sites": [["Sr", "4a", 0, 0, 0], ["Sr", "4b", 0.25, 0.1976, 0.4287], ["Sn", "4b", 0.25, 0.2711, 0.9441], ["Se", "4b", 0.25, 0.0567, 0.7784], ["S", "4b", 0.25, 0.4383, 0.7232], ["S", "8c", 0.0549, 0.2684, 0.1337]], "relaxed_in": "r²SCAN+rVV10", "starting_structure": "a calculated one, made by putting other elements into a structure from the Materials Project or the Crystallography Open Database and relaxing it with the learned potential PET-OMat"}, "ground_state": {"method": "r²SCAN+rVV10", "program": "dft", "energy_above_hull_meV_per_atom": 42, "magnetic_order": "none"}, "notes_on_the_results": {"notes": ["Those differ slightly, which adds to the error of any difference between the runs, and can by itself fail a check.", "The field's k-mesh was a little too coarse. So HSE06's response is corrected by two thirds of the change that r²SCAN shows from that mesh to a converged one, since HSE06's electronic permittivity changed by about that share in our tests. Uncorrected, the mean electronic permittivity is 4.78."]}, "run_times": {"this_property": ["HSE06 single point (14 atoms, 16 k-points): 20 s on 16 vCPUs (AMD EPYC).", "HSE06 DFPT permittivity and Born charges with their ground state (14 atoms, 16 k-points): 11 min on 32 vCPUs (AMD EPYC).", "r²SCAN DFPT permittivity and Born charges with their ground state (14 atoms, 16 k-points): 68 s on 16 vCPUs (AMD EPYC).", "r²SCAN DFPT permittivity and Born charges with their ground state (14 atoms, 48 k-points, further k-points of its own for the field's response): 13 s on 16 vCPUs (AMD EPYC).", "Together these used 6.4 vCPU-hours."]}}